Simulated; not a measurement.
{"formula": "Mg2SeS", "space_group": "R-3m", "property": "point defect", "of": {"defect": "F on S's site"}, "method": {"name": "r²SCAN supercell at one k-point, searched from several starting structures in PBEsol, corrected for its size, and set against HSE06's band edges", "program": "VASP 6.6.1, with our DFT code for the band edges and the permittivity, and pydefect 0.10.1 for the correction"}, "notes": ["Charges from +1 to −1 were calculated, in a supercell of 48 atoms whose images lie 10.0 Å apart. There, at one mean-value k-point, away from Γ, VASP relaxed twelve defect structures with PBEsol, and then, with r²SCAN, the best at each charge that the defect held. A relaxation stops, often at its first step in the second functional, once it is predicted to gain under 4 meV more in the first or 8 meV in the second, and that gain is counted. One that runs out of steps may have up to 50 meV left. The size correction (after Kumagai and Oba) uses a static permittivity of 15.9 to 16.1 by axis.", "Aligned by the mean electrostatic potential, HSE06's valence-band top lies 0.35 eV below r²SCAN's, and its conduction-band bottom 0.08 eV below r²SCAN's, whose gap is 2.62 eV with the supercell's settings. Unless it is said below, a deep level stays put while those edges move, so its depth changes by that edge's shift.", "The remaining notes are on the crystal's structure and ground state.", "The gap in r²SCAN is typically 20 to 30% too narrow, by our tests."], "caution": "Some of these results are doubtful; see the notes after them.", "values": {"host_band_gap_eV": 2.89, "stable_charges": [1, 0], "transition_levels": [{"charges": "+1/0", "above_valence_band_eV": 2.84, "below_conduction_band_eV": 0.05}], "formation_energy_with_fermi_level_at_valence_band_top_eV": {"+1": -0.97, "0": 1.87, "-1": 4.83}, "formation_energy_with_fermi_level_in_mid_gap_eV": 0.48, "growth_for_these_energies": {"favours_the_defect": "most", "chemical_potentials_from_elements_at_0_K_eV": {"F": -5.75, "S": -3.35}, "in_equilibrium_with": ["the phases into which the crystal would decompose, in its place", "elemental Mg", "solid MgS from the Materials Project", "solid MgF₂ from the Materials Project"]}, "unpaired_electrons": {"+1": 0, "0": 1}}, "structure": {"cell": {"a": 3.775, "c": 18.497}, "sites": [["Mg", "6c", 0, 0, 0.2469], ["Se", "3a", 0, 0, 0], ["S", "3b", 0, 0, 0.5]], "relaxed_in": "r²SCAN", "starting_structure": "a calculated one from the Alexandria database"}, "ground_state": {"method": "r²SCAN", "program": "our DFT code", "energy_above_hull_meV_per_atom": 19, "magnetic_order": "none"}, "notes_on_the_results": {"notes": ["No negative state was found to be stable in the gap (though the crossing (0/−1) lies only 0.06 eV inside the conduction band).", "At a charge of +1, it has 3 Mg at 2.12 to 2.22 Å, where S had 6 Mg at 2.64 Å (of which 3 Mg are now 3.38 to 3.48 Å away), and lies 0.8 Å off the site. At a charge of 0, with one unpaired electron and 65% of the atoms' spin on three Mg, one F, two S and one Se, it has 3 Mg at 2.05 to 2.12 Å, where S had 6 Mg at 2.64 Å (of which 3 Mg are now 3.36 to 3.43 Å away), and lies 1.0 Å off the site.", "These energies put the crystal 19 meV per atom above its competing phases of other formulas, which is within the functional's error, so it is taken as level with them, which narrows the chemical potentials' range or fixes them.", "F₂ is taken as no richer than at 1000 K and 1 bar, and all else is at 0 K. With the Fermi level less than 0.97 eV above the valence-band top its energy is below zero, so it would form until it had pushed the Fermi level back.", "Only the nearest neighbours are listed, so longer bonds may be left out. HSE06 often makes so wide a gap too narrow, by a few tenths of an eV or, in the widest, by over 2 eV, so levels may lie further from one edge or both than is given, and one just inside the true gap may be missed. The edges' error also passes into the formation energies of charged states, and of those with a shallow or localised carrier."], "on_the_method": {"known_error": "Twenty donors' levels were 0.15 eV from measured ones on average, but the seven deeper than 0.1 eV were 0.4 off and the worst 1.4; formation energies were 0.5 eV off for Schottky and Frenkel pairs, nearly all in halides, and a like calculation of neutral oxygen vacancies was 0.8 eV off."}}, "run_times": {"this_property": ["Our DFT code, r²SCAN single point (4 atoms, 108 k-points): 4 s on 4 vCPUs (Intel Xeon).", "Our DFT code, HSE06 single point (4 atoms, 108 k-points): 10 s on 16 vCPUs (Intel Xeon).", "Our DFT code, r²SCAN single point with band energies (4 atoms, 256 k-points, bands at 4 k-points): 6 s on 4 vCPUs (Intel Xeon).", "Our DFT code, r²SCAN DFPT Γ-point phonons, permittivity and Born charges with their ground state (4 atoms, 108 k-points, further k-points of its own for the field's response): 18 s on 4 vCPUs (AMD EPYC).", "pydefect, finite-size charge corrections, 10 runs: 2 to 3 s each on 4 vCPUs (AMD EPYC), summing to 26 s.", "Its runs, timed or not, include those on the perfect crystal, and any on an element, but not those behind its hull of competing phases."]}}